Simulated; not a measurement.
{"formula": "K3PS4", "space_group": "Pnma", "property": "lattice thermal conductivity", "of": {"temperature_K": 600}, "method": {"name": "the phonons' Boltzmann equation with three-phonon, four-phonon and isotope scattering, and wave-like tunnelling between branches, on forces from r²SCAN+rVV10", "program": "The DFT code, phono3py 4.13 and FourPhonon 1.3, with our own scripts for the force constants", "known_error": "In our tests near 300 K, some in PBEsol, crystals that were too anharmonic for this method or had imaginary modes came out at 0.3 to 4 times the measured value."}, "notes": ["An element's sites are numbered in the order in which the structure lists them.", "Wavevectors q are in the reciprocal axes of the conventional cell.", "The remaining notes are on the crystal's structure and ground state.", "The gap in r²SCAN+rVV10 is typically 20 to 30% too narrow, by our tests."], "caution": "Some of these results are doubtful; see the notes after them.", "values": {"conductivity_W_per_m_K": null}, "structure": {"cell": {"a": 8.944, "b": 10.445, "c": 9.019}, "sites": [["K", "4c", 0.1468, 0.25, 0.0866], ["K", "8d", 0.0478, 0.5422, 0.2969], ["P", "4c", 0.2206, 0.25, 0.5205], ["S", "4c", 0.0122, 0.25, 0.4231], ["S", "4c", 0.1995, 0.25, 0.7464], ["S", "8d", 0.1677, 0.5879, 0.9579]], "relaxed_in": "r²SCAN+rVV10", "starting_structure": "a measured one from the Crystallography Open Database"}, "ground_state": {"method": "r²SCAN+rVV10", "program": "dft", "energy_above_hull_meV_per_atom": 0, "magnetic_order": "none"}, "notes_on_the_results": {"notes": ["The conductivity isn't settled, since at 600 K the calculated widths of its phonons are on average 12.0% of their frequencies, and we trust this perturbation theory only up to 8%. Without four-phonon scattering, whose calculated rates are unsure once they are so high, the mean width would be 7.4%. The fitted force constants give no imaginary phonon.", "The solution itself came to 0.43 W/(m K), as a mean over directions. That and the figures below may be far off, and count as no values. In our tests, crystals that were too anharmonic mostly came out at 0.4 to 0.9 times their measured conductivities, but CuI at 4 times. The force constants were fitted to the forces in 46 randomly displaced supercells, with Born charges found by perturbation theory with r²SCAN.", "By direction, the solution came to 0.42 W/(m K) along a, 0.50 along b and 0.36 along c.", "The heat capacity is 1.53 MJ/(m³ K). In displacements as large as classical thermal motion's, the cubic forces are 28% of the harmonic ones. The strongest bonds set that figure, which says little of a loosely held atom. Over all the modes, most of which carry little heat, the phonons' widths are on average 12.0% of their frequencies, and would be 7.4% without four-phonon scattering. Four-phonon collisions make 28% of the scattering of those that carry the heat.", "Half of the heat is carried by phonons below 34 cm⁻¹, and nine tenths below 106, in a spectrum that reaches 576 and whose widest gap runs from 276 to 421. Half is carried by free paths of over 2.9 nm, in modes that hold 0.64% of the heat capacity. Half is carried by phonons that are faster than 2.0 km/s, and half by those that live longer than 1.4 ps. These medians follow whichever modes still carry the heat, so more scattering can raise them.", "By frequency, in steps of 20 cm⁻¹ from zero, the shares of the heat are 20, 40, 13, 10, 6, 4 and 3%, with 5% above 140. By branch, counted from the lowest at each wavevector, the first 6 carry 25, 22, 17, 4, 2 and 1%, and the other 90 together 31%.", "These are the 8 modes with the largest shares of the heat on this mesh of 175 wavevectors, each with its number of equivalent wavevectors, its frequency, speed and lifetime, and their joint share: branch 1 at q = (1/7, 0, 0), ×2, 12 cm⁻¹, 2.3 km/s, 18 ps, 4.9%; branch 3 at q = (0, 1/5, 0), ×2, 26 cm⁻¹, 3.8 km/s, 4.2 ps, 4.4%; branch 3 at q = (1/7, 0, 0), ×2, 23 cm⁻¹, 4.1 km/s, 4.5 ps, 4.1%; branch 2 at q = (0, 0, 1/5), ×2, 17 cm⁻¹, 2.2 km/s, 9.2 ps, 3.8%; branch 3 at q = (1/7, 1/5, 0), ×4, 35 cm⁻¹, 3.5 km/s, 2.0 ps, 2.8%; branch 1 at q = (0, 1/5, 0), ×2, 15 cm⁻¹, 2.3 km/s, 6.8 ps, 2.5%; branch 2 at q = (1/7, 0, 0), ×2, 14 cm⁻¹, 2.5 km/s, 6.6 ps, 2.2%; branch 1 at q = (1/7, 1/5, 1/5), ×8, 23 cm⁻¹, 1.9 km/s, 2.6 ps, 2.2%. The modes nearest Γ also stand for the longer waves that the mesh misses, so their shares, and those of the lowest frequencies, depend on the mesh. The four-phonon rates are sampled at random, so the lifetime and share of a mode that is scattered mostly that way can be far off.", "It would be 20% higher without four-phonon scattering, the same with one isotope of each element, and the same by relaxation times. Tunnelling between modes gives 66% of it, or 0.28 W/(m K), which is left out of the shares of the heat above. Our own correction for the longest sound waves, which phono3py's mesh samples poorly, gives 5% of the conductivity. In grains of 100 nm, whose walls scatter every phonon, it is 0.42 W/(m K), or 98% as much. That includes 0.28 W/(m K) of tunnelling, which was calculated again with the walls' scattering added to the modes' widths. Of the heat in those grains, tunnelling aside, half is carried below 35 cm⁻¹ and nine tenths below 109, and the lowest three branches carry 60%. With tunnelling, the conductivity within such a grain is 0.41 W/(m K) along a, 0.49 along b and 0.36 along c. Tunnelling isn't calculated again for the mean values without four-phonon scattering and with one isotope of each element, but is held at 0.28 W/(m K).", "By the fitted force constants, the lowest optical mode at Γ is 42 cm⁻¹, moving the atoms mostly along b, with 74% of its kinetic energy on K (61% on K1 and 13% on K2) and 22% on S (20% on S3); and the lowest mode of the waves that double the cell, at q = (0, 0, 1/2), is 34 cm⁻¹, moving the atoms mostly along b, with 58% of its kinetic energy on K (36% on K1 and 22% on K2) and 36% on S (22% on S3). Under 40 cm⁻¹ the fit can be off by tens of cm⁻¹, and can hide a weak instability. A mode can be low because its atoms are heavy, so these shares needn't show which atom is held most loosely.", "At 600 K its phonons are strongly damped. Heat then also shifts their frequencies, which is left out, and can change the value by a third or more.", "A separate calculation of its harmonic spectrum, by frozen waves, found no imaginary mode at its own wavevectors.", "The remaining notes are on the crystal's structure and ground state.", "Learned potentials relaxed some other structures of this formula and put them higher, and DFT didn't calculate them, so one may still be lower."]}, "run_times": {"this_property": ["Drawing of randomly displaced supercells: 2 s on 4 vCPUs (AMD EPYC).", "r²SCAN+rVV10 single point, 50 runs: from 10 s (96 atoms, 4 k-points) to 86 s (160 atoms, 2×2×2 k-mesh) on 16 vCPUs (AMD EPYC), summing to 23 min.", "r²SCAN DFPT permittivity and Born charges with their ground state (32 atoms, 3×3×3 k-mesh, further k-points of its own for the field's response): 31 s on 16 vCPUs (AMD EPYC).", "phono3py and FourPhonon, phonon Boltzmann transport with three-phonon scattering and randomly sampled four-phonon processes, after a fit of force constants to given forces (32 atoms, 175 three-phonon q-points): 5.5 min on 16 vCPUs (AMD EPYC).", "Together these used 7.6 vCPU-hours."]}}